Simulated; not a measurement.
{"formula": "RhPd3Pt2", "space_group": "P4/mmm", "property": "Bader charges", "method": {"name": "r²SCAN, with Bader's analysis of the density", "program": "our DFT code", "known_error": "In our tests on over 100 crystals, our DFT code's and VASP's mean charges of an element differed by 0.01 e in the median, and by about 0.3 e at most, in perchlorates, where our DFT code's match a calculation with all the electrons."}, "notes": ["Sites are numbered by element in the order of the structure's list, and are given only where an element's atoms differ by 0.05 e or more.", "A Bader charge is not an oxidation state: in a salt it's usually smaller, and in an alloy it also counts how the atoms share the space.", "Our own script averages the atoms' charges, and gives any maximum of the density on a bond between two like atoms of a non-metal or metalloid to those atoms.", "Electrons between the atoms, as in an electride, count as an atom's unless the density has a maximum there.", "The values leave out spin–orbit coupling.", "The remaining notes are on the crystal's structure and ground state.", "The magnetic orders were compared without spin–orbit coupling, which is strong on Rh, and can change which is lowest.", "r²SCAN can give a metal moments that are too large, or that the real one lacks, and can choose the wrong order."], "values": {"mean_charges_e": {"Rh": 0.1, "Pd": 0.07, "Pt": -0.15}, "charges_of_unlike_sites_e": {"Pd1": 0.14, "Pd2": 0.04}, "mean_basin_volumes_Å3": {"Rh": 14.5, "Pd": 14.1, "Pt": 16.3}}, "structure": {"cell": {"a": 2.745, "c": 11.883}, "sites": [["Rh", "1a", 0, 0, 0], ["Pd", "1d", 0.5, 0.5, 0.5], ["Pd", "2h", 0.5, 0.5, 0.162], ["Pt", "2g", 0, 0, 0.332]], "relaxed_in": "r²SCAN", "starting_structure": "a calculated one from the Alexandria database"}, "ground_state": {"method": "r²SCAN", "program": "our DFT code", "energy_above_hull_meV_per_atom": 39, "magnetic_order": "ferromagnetic"}, "run_times": {"this_property": ["Our DFT code, r²SCAN single point with Bader charges (6 atoms, 1,296 k-points, spin-polarised): 85 s on 4 vCPUs (AMD EPYC)."]}}